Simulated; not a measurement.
{"formula": "CuWO3F2", "space_group": "P2_1/m", "property": "vacancy", "of": {"defect": "W vacancy", "charge": 0}, "method": {"name": "r²SCAN supercell, relaxed in a fixed cell", "program": "dft", "known_error": "In 25 pure metals the vacancy's energy was 0.3 eV from the measured one on average and up to 1.1 eV off, and five vacancies other than O's in compounds with a gap were 0.2 to 1.1 eV too low; no alloy or metallic compound was checked, and of magnetic compounds only two oxides, whose O vacancies were 0.3 and 0.9 eV too high."}, "notes": ["It is in an antiferromagnetic supercell of 84 atoms that repeats every 10.3 Å.", "In the compound the chemical potential of W is at most its element's, and wherever it is lower, the vacancy costs less by as much.", "Only the neutral defect was calculated, though in a crystal with a gap a charged one may cost less.", "The values leave out spin–orbit coupling.", "The remaining notes are on the crystal's structure and ground state.", "r²SCAN can choose the wrong magnetic order, or give one to a crystal that really has none."], "caution": "Some of these results are doubtful; see the notes after them.", "values": {"formation_energy_with_its_atom_put_in_its_element_eV": 13.95, "the_same_with_no_atom_moved_eV": 19.16, "element_as": "bcc W (space group Im-3m)", "change_of_net_moment_muB": 2.0}, "structure": {"cell": {"a": 3.689, "b": 9.606, "c": 5.218, "beta": 106.07}, "sites": [["Cu", "2a", 0, 0, 0], ["W", "2e", 0.2139, 0.25, 0.5307], ["O", "2e", 0.7445, 0.25, 0.6149], ["O", "4f", 0.1244, 0.1094, 0.3082], ["F", "4f", 0.3418, 0.1104, 0.8561]], "relaxed_in": "r²SCAN", "starting_structure": "a calculated one from the Materials Project"}, "ground_state": {"method": "r²SCAN", "program": "dft", "energy_above_hull_meV_per_atom": 0, "magnetic_order": "antiferromagnetic"}, "notes_on_the_results": {"notes": ["Those differ slightly, which adds to the error of any difference between the runs, and can by itself fail a check.", "Relaxing moves the nearest atoms: 4 O by between 0.52 Å inwards and 0.20 Å outwards. That counts only the distance from the site, and the whole move is up to 2.07 Å. The distances that shorten by 0.4 Å or more, to under 3.6 Å, are 1 Cu–O from 3.11 to 1.98 Å, 2 O–O from 2.76 to 1.33 Å, 1 Cu–F from 2.56 to 1.94 Å, 1 Cu–F from 2.56 to 2.06 Å, 1 Cu–W from 4.03 to 3.40 Å, 1 Cu–Cu from 3.69 to 3.25 Å and 23 more, which may include new bonds. Further out, 1 Cu and 2 F move by 0.6 to 1.4 Å.", "The crystal's gap in r²SCAN is 1.91 eV, and the vacancy leaves 2.0 electrons in it, about 0.4 eV above the valence band, and 1.0 empty states in it, about 0.6 eV above the valence band, and 3.0 empty states in it, about 1.3 eV above the valence band. Further filled levels lie up to about 0.2 eV above the valence band.", "Many real oxides, nitrides and halides trap a hole on one or two anions beside a cation's vacancy, and a functional without exact exchange tends to spread it. So such a vacancy's empty levels may lie much deeper in the gap, and nothing here shows that it is a shallow acceptor.", "A learned potential (PET-OMat) gave DFT its first guess. It also pushed the atoms around this vacancy to look for other minima, and the lowest that it reached in that way led DFT to the form that counts. Such a search can miss a still lower one. Ten further starting structures for DFT had a new bond or two between the vacancy's anions, or one anion moved into the empty site. Those gave no clearly lower form. Also relaxed: the same site from a starting structure with an anion in the empty site, 0.10 eV higher (its largest move is O's 2.47 Å, its shortest new contact is O–O at 1.30 Å and its highest filled level lies about 0.4 eV above the valence band); the same site from a starting structure with an anion in the empty site, 0.22 eV higher (its largest move is O's 1.97 Å, its shortest new contact is O–O at 1.33 Å and its highest filled level lies about 0.5 eV above the valence band); the same site from a starting structure with an anion in the empty site, 0.49 eV higher (its largest move is O's 1.99 Å, its shortest new contact is O–O at 1.32 Å and its highest filled level lies about 0.4 eV above the valence band); the same site from a starting structure with bonded anions, 0.49 eV higher; the same site from its first guess, 0.70 eV higher; the same site from a starting structure with bonded anions, 0.91 eV higher; the same site from the undistorted crystal, 3.86 eV higher; the same site from a starting structure with bonded anions, 3.96 eV higher; the same site from a starting structure with an anion in the empty site, 3.99 eV higher; the same site from a starting structure with bonded anions, 4.07 eV higher; the same site from a starting structure with bonded anions, 4.17 eV higher.", "The remaining notes are on the crystal's structure and ground state.", "Without a U, the gap in r²SCAN of a compound with moments on an open d shell can be several times too narrow."]}, "run_times": {"this_property": ["The learned potential PET-OMat, relaxations of a supercell with a vacancy (83 atoms, 1 defect position): 8.2 min on 16 vCPUs (AMD EPYC).", "r²SCAN relaxation in a fixed cell, 15 runs (83 atoms, 8 k-points, spin-polarised): from 1.9 min (7 steps) to 7.8 min (25 steps) on 16 vCPUs, summing to 72 min.", "r²SCAN single point, 13 runs (spin-polarised): from 15 s (28 atoms, 54 k-points) to 2.0 min (83 atoms, 18 k-points) on 16 vCPUs (AMD EPYC), summing to 17 min.", "r²SCAN single point (28 atoms, 24 k-points, spin-polarised): 25 s on 4 vCPUs (AMD EPYC).", "r²SCAN relaxation in a fixed cell (84 atoms, 8 k-points, spin-polarised, 13 steps): 26 min on 16 vCPUs (AMD EPYC).", "Together these used 33 vCPU-hours.", "Its runs, timed or not, include those on the perfect crystal, but not any shared ones behind its element's energy."]}}